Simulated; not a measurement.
{"formula": "C6H4N4O3Zn", "space_group": "P2_1/c", "property": "relaxed structure and formation energy", "method": {"name": "r²SCAN+rVV10", "program": "dft", "known_error": "On molecular and organic crystals with hydrogen in our tests, none with a Hubbard U, it put 14 formation energies 0.1 eV per atom below their measured enthalpies, and made volumes 5% too small, on average. Its competing phases and elements may have used any of our builds. Put on one zero, their energies agreed within 0.13 meV per atom in nine of ten, but about one magnetic run in fifty ended in another state."}, "notes": ["The hull is built from a list of measured and predicted phases of these elements, in the same method. Most of those were relaxed by a learned potential and then loosely by DFT, which in a few left the potential's cell as it was.", "The formation energy leaves out zero-point energy, which matters with so much hydrogen.", "An organic compound can lie far above the hull and still keep, since its bonds change only over high barriers.", "The groups are judged by their atoms' distances, and leave out bonds to metals.", "A label such as C1 counts that element's sites, in the structure's order.", "The formation energy is relative to hcp Zn, graphite, O₂ molecules, N₂ molecules and H₂ molecules.", "Our list of phases has no other structure of this formula, so none was compared.", "r²SCAN makes azides too stable beside N₂. In our tests without dispersion, 11 metal azides all came out below their measured formation enthalpies (Gray and Waddington, 1956, Proc. R. Soc. Lond. A 235, 106), by 0.5 to 1.1 eV for each N₃ group. So an azide can seem stable though the real one would release energy by giving off N₂.", "The gap in r²SCAN+rVV10 is typically 20 to 30% too narrow, by our tests."], "values": {"formation_energy_eV_per_atom": -0.214, "energy_above_hull_meV_per_atom": 365, "cohesive_energy_eV_per_atom": 4.94, "band_gap_eV": 3.26, "gap_is_direct": false, "least_direct_gap_eV": 3.34, "density_g_per_cm3": 2.2, "volume_Å3_per_atom": 10.3, "magnetic_order": "none", "covalent_groups_of_non_metals_per_formula_unit": {"C6H4NO3": 1, "N3": 1}, "dimensions_of_bonding": 2, "is_polar": false, "nearest_neighbours_Å": {"C–H": 1.08, "N–N": 1.14, "C–O": 1.25, "O–N": 1.32, "C–C": 1.37, "Zn–O": 1.99}, "neighbours": {"Zn": "3 O (1 at 1.99, 1 at 2.07 and 1 at 2.11 Å) and 2 N at 2.03 Å [ZnO₃N₂ trigonal bipyramid]", "C1": "2 O at 1.25 and 1.26 Å (127° apart) and 1 C at 1.50 Å", "C2 and C5": "1 H at 1.08 Å, 1 N at 1.35 Å and 1 C at 1.37 to 1.39 Å (N–C–C 120°)", "C3": "3 C (2 at 1.39 and 1 at 1.50 Å)", "C4 and C6": "1 H at 1.08 Å and 2 C at 1.37 to 1.39 Å (C–C–C 119 to 120°)", "O1 and O2": "1 C at 1.25 to 1.26 Å and 1 Zn at 2.07 to 2.11 Å (C–O–Zn 123 to 139°)", "O3": "1 N at 1.32 Å and 1 Zn at 1.99 Å (N–O–Zn 126°)", "N1": "1 N at 1.21 Å and 2 Zn at 2.03 Å", "N2": "2 N at 1.14 and 1.21 Å (178° apart)", "N3": "1 O at 1.32 Å and 2 C at 1.35 Å", "N4": "1 N at 1.14 Å", "H1, H2, H3 and H4": "1 C at 1.08 Å"}, "shortest_distances_of_other_pairs_Å": {"Zn–Zn": 3.4}, "lowest_mixture_of_other_formulas": [{"formula": "C3H6N6", "space_group": "P2_1/c", "share_of_atoms": 0.556, "formation_energy_eV_per_atom": -0.23}, {"formula": "ZnCO3", "space_group": "R-3c", "share_of_atoms": 0.278, "formation_energy_eV_per_atom": -1.623, "structure_is_from": "the Materials Project"}, {"formula": "C", "share_of_atoms": 0.167}], "energy_above_that_mixture_meV_per_atom": 365}, "measured": ["Measured at an unlisted temperature: a = 8.113 Å, b = 6.134 Å, c = 15.786 Å and β = 101.19° (Xin and Liu, Acta Crystallographica E, 2008; COD 2220149). The relaxed volume is 3.8% smaller. In the measured cell, the relaxed fractional coordinates put every atom but H within 0.18 Å of its measured place, and every H within 0.30 Å. A measured place of H is often rough, above all where it was found with X-rays, which hardly see H and put it too near the atom that it is bonded to.", "Measured: volume 10.70 Å³/atom (293 K, diffraction)."], "structure": {"cell": {"a": 8.023, "b": 6.039, "c": 15.501, "beta": 99.05}, "sites": [["Zn", "4e", 0.0827, 0.0982, 0.2287], ["C", "4e", 0.1175, 0.6396, 0.9123], ["C", "4e", 0.1983, 0.7058, 0.5627], ["C", "4e", 0.2103, 0.6235, 0.0042], ["C", "4e", 0.3161, 0.0552, 0.5295], ["C", "4e", 0.397, 0.6174, 0.1684], ["C", "4e", 0.41, 0.0563, 0.6126], ["O", "4e", 0.0068, 0.7109, 0.3964], ["O", "4e", 0.1616, 0.5051, 0.8585], ["O", "4e", 0.2884, 0.5469, 0.699], ["N", "4e", 0.1285, 0.0899, 0.7757], ["N", "4e", 0.2472, 0.0575, 0.8327], ["N", "4e", 0.291, 0.7124, 0.6431], ["N", "4e", 0.3609, 0.022, 0.8852], ["H", "4e", 0.1207, 0.56, 0.5482], ["H", "4e", 0.3265, 0.1884, 0.484], ["H", "4e", 0.4689, 0.63, 0.2333], ["H", "4e", 0.4964, 0.1898, 0.634]], "relaxed_in": "r²SCAN+rVV10", "before_relaxation": {"source": "a measured one from the Crystallography Open Database", "space_group": "P2_1/c", "cell": {"a": 8.113, "b": 6.134, "c": 15.786, "beta": 101.19}, "sites": [["Zn", "4e", 0.0795, 0.0768, 0.2289], ["C", "4e", 0.1193, 0.6564, 0.9106], ["C", "4e", 0.1977, 0.7089, 0.5633], ["C", "4e", 0.2099, 0.6329, 0.0042], ["C", "4e", 0.3094, 0.0462, 0.5288], ["C", "4e", 0.3859, 0.6031, 0.169], ["C", "4e", 0.4013, 0.0579, 0.6128], ["O", "4e", 0.015, 0.6907, 0.3951], ["O", "4e", 0.1588, 0.5276, 0.8587], ["O", "4e", 0.2827, 0.5662, 0.7022], ["N", "4e", 0.1263, 0.1178, 0.7773], ["N", "4e", 0.2498, 0.0815, 0.8332], ["N", "4e", 0.285, 0.7254, 0.6442], ["N", "4e", 0.3654, 0.0436, 0.8842], ["H", "4e", 0.1284, 0.589, 0.5474], ["H", "4e", 0.3153, 0.1582, 0.4897], ["H", "4e", 0.4457, 0.5953, 0.2255], ["H", "4e", 0.4724, 0.1753, 0.63]]}}, "notes_on_the_results": {"notes": ["DFT reaches this structure both by itself and after a learned potential has taken the relaxation's first steps. No distortion of lower symmetry was looked for, except any that an order of spins or orbitals brings, so the crystal may be unstable against one.", "The strongest bonds, judged by their lengths, form layers, and the shortest contact between those is H–H at 2.30 Å. Between atoms other than H it is N–N at 3.11 Å.", "No moments survive from a start with parallel spins.", "The band gap is indirect, from a point near k = (0.4, 0, 0.27) to the zone-boundary point k = (0, 0.5, 0). The least direct gap lies at a point near k = (0.18, 0.34, 0.42). Here k is in the reciprocal axes of the conventional cell."]}, "run_times": {"relaxation_and_ground_state": ["The learned potential PET-MAD, first guess at the structure, which DFT may not use (72 atoms): 24 s on 4 vCPUs (Intel Xeon).", "r²SCAN+rVV10 single point, 2 runs (72 atoms, 12 k-points, spin-polarised): 16 to 17 s each on 16 vCPUs (AMD EPYC).", "r²SCAN+rVV10 relaxation, 4 runs (72 atoms): from 12 s (8 k-points, 4 steps) to 44 s (12 k-points, 13 steps) on 16 vCPUs (AMD EPYC), summing to 1.9 min.", "r²SCAN+rVV10 single point with band energies, 3 runs (72 atoms, 12 k-points): from 17 s (bands at 30 k-points) to 33 s (bands at 43 k-points) on 16 vCPUs (AMD EPYC), summing to 82 s.", "Together these used 62 vCPU-minutes."]}}